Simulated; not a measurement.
{"formula": "Rb2Zr3OF12", "space_group": "R-3m", "property": "lattice thermal conductivity", "of": {"temperature_K": 300}, "method": {"name": "the phonons' Boltzmann equation with three-phonon, four-phonon and isotope scattering, and wave-like tunnelling between branches, on forces from r²SCAN", "program": "The DFT code, phono3py 4.13 and FourPhonon 1.3, with our own scripts for the force constants", "known_error": "In our test of r²SCAN near 300 K on 44 crystals that are bonded in three dimensions, it lay typically 13% above single crystals' measured values and 50% above polycrystals', and one in ten was off by a factor of 2."}, "notes": ["The conductivity is a mean over directions, for the perfect lattice as it is at 0 K, whether or not that survives to this temperature.", "The force constants were fitted to the forces in 40 randomly displaced supercells, with Born charges found by perturbation theory with r²SCAN.", "The strongest bonds set the cubic forces' share, which says little of a loosely held atom.", "The carriers' medians are weighted by the heat that each mode carries, and that of the free path needn't be the product of the other two. These medians follow whichever modes still carry the heat, so more scattering can raise them.", "The carriers' speed along a direction is only its part that way, and the figures that name no direction are of the mean.", "Branches are counted from the lowest at each wavevector.", "The phonons' mesh has 225 wavevectors, and a listed mode's share of the heat is that of all its equivalent wavevectors together. The modes nearest Γ also stand for the longer waves that the mesh misses, so their shares, and those of the lowest frequencies, depend on the mesh.", "Tunnelling between branches is in the conductivity, and is left out of the shares of the heat and of the medians.", "An element's sites are numbered in the order in which the structure lists them.", "Wavevectors q are in the reciprocal axes of the conventional cell.", "The remaining notes are on the crystal's structure and ground state.", "The gap of a halide in r²SCAN is typically 25 to 35% too narrow, by our tests."], "structure": {"cell": {"a": 7.741, "c": 29.829}, "sites": [["Rb", "3a", 0, 0, 0], ["Rb", "3b", 0, 0, 0.5], ["Rb", "6c", 0, 0, 0.1371], ["Zr", "18h", 0.151, 0.849, 0.273], ["O", "6c", 0, 0, 0.2876], ["F", "18f", 0.3513, 0, 0], ["F", "18h", 0.1119, 0.8881, 0.5944], ["F", "18h", 0.1439, 0.8561, 0.2065], ["F", "18h", 0.1636, 0.8364, 0.9257]], "relaxed_in": "r²SCAN", "starting_structure": "a measured one from the Crystallography Open Database"}, "values": {"conductivity_W_per_m_K": 1.3, "conductivity_by_axis_W_per_m_K": {"a": 1.6, "b": 1.6, "c": 0.73}, "isotopically_pure_conductivity_W_per_m_K": 1.3, "conductivity_in_100_nm_grains_W_per_m_K": 1.2, "conductivity_by_axis_within_one_100_nm_grain_W_per_m_K": {"a": 1.4, "b": 1.4, "c": 0.63}, "frequency_below_which_heat_is_carried_in_100_nm_grains_cm-1": {"50%": 68, "90%": 227}, "percent_of_heat_by_the_lowest_three_branches_in_100_nm_grains": 36, "lattice_thermal_diffusivity_mm2_per_s": 0.53, "isochoric_heat_capacity_MJ_per_m3_K": 2.43, "heat_carriers": {"median_free_path_nm": 12, "median_speed_km_per_s": 2.2, "median_lifetime_ps": 4.2, "percent_of_heat_capacity_that_carries_half_the_heat": 0.68}, "heat_carriers_along_the_best_direction": {"median_speed_km_per_s": 1.6, "median_lifetime_ps": 4.0, "percent_of_heat_capacity_that_carries_half_the_heat": 0.54}, "heat_carriers_along_the_worst_direction": {"median_speed_km_per_s": 1.5, "median_lifetime_ps": 10.0, "percent_of_heat_capacity_that_carries_half_the_heat": 0.13}, "frequency_below_which_heat_is_carried_cm-1": {"50%": 67, "90%": 203}, "percent_of_heat_by_frequency_cm-1": {"0 to 50": 40, "50 to 100": 36, "100 to 150": 8, "150 to 200": 5, "200 to 250": 3, "250 to 300": 1, "300 to 350": 1, "350 to 400": 1, "over 400": 4}, "percent_of_heat_by_branch": {"1": 13, "2": 21, "3": 7, "4": 5, "5": 1, "6": 2, "7 to 108": 51}, "modes_that_carry_the_most_heat": [{"branch": 2, "at": "q = (1/5, 0, 0)", "equivalent_wavevectors": 6, "frequency_cm-1": 31, "speed_km_per_s": 2.7, "lifetime_ps": 12, "percent_of_heat": 4.5}, {"branch": 2, "at": "q = (0, 1/5, 1/3)", "equivalent_wavevectors": 6, "frequency_cm-1": 32, "speed_km_per_s": 2.6, "lifetime_ps": 13, "percent_of_heat": 4.2}, {"branch": 3, "at": "q = (0, 0, 1/3)", "equivalent_wavevectors": 2, "frequency_cm-1": 15, "speed_km_per_s": 4.0, "lifetime_ps": 40, "percent_of_heat": 3.4}, {"branch": 8, "at": "q = (0, 1/5, 1)", "equivalent_wavevectors": 6, "frequency_cm-1": 68, "speed_km_per_s": 4.3, "lifetime_ps": 5.1, "percent_of_heat": 2.8}, {"branch": 2, "at": "q = (1/5, 0, 1/3)", "equivalent_wavevectors": 6, "frequency_cm-1": 33, "speed_km_per_s": 2.7, "lifetime_ps": 8.2, "percent_of_heat": 2.8}, {"branch": 8, "at": "q = (0, 1/5, 2/3)", "equivalent_wavevectors": 6, "frequency_cm-1": 68, "speed_km_per_s": 3.9, "lifetime_ps": 4.7, "percent_of_heat": 2.6}, {"branch": 2, "at": "q = (0, 1/5, 2/3)", "equivalent_wavevectors": 6, "frequency_cm-1": 35, "speed_km_per_s": 2.4, "lifetime_ps": 12, "percent_of_heat": 2.5}, {"branch": 8, "at": "q = (1/5, 0, 1)", "equivalent_wavevectors": 6, "frequency_cm-1": 69, "speed_km_per_s": 4.4, "lifetime_ps": 4.0, "percent_of_heat": 2.3}], "heat_capacity_weighted_anharmonic_linewidth_percent_of_frequency": 3.3, "cubic_forces_at_classical_thermal_displacements_percent_of_harmonic": 16, "four_phonon_percent_of_heat_carrying_phonons_scattering": 10, "tunnelling_percent_of_conductivity": 32}, "ground_state": {"method": "r²SCAN", "program": "dft", "energy_above_hull_meV_per_atom": 0, "magnetic_order": "none"}, "notes_on_the_results": {"notes": ["The conductivity would be 9% higher without four-phonon scattering, and unchanged in the relaxation-time approximation.", "Our own correction for the longest sound waves, which phono3py's mesh samples poorly, gives 6% of the conductivity.", "The grains' walls are taken to scatter every phonon. The conductivity in grains includes 0.41 W/(m K) of tunnelling, which was calculated again with the walls' scattering added to the modes' widths. The values by axis within one grain include tunnelling.", "Tunnelling isn't calculated again for the mean values without four-phonon scattering and with one isotope of each element, but is held at 0.41 W/(m K).", "By the fitted force constants, the lowest optical mode at Γ is 46 cm⁻¹, moving the atoms mostly along c, with 91% of its kinetic energy on Rb (90% on Rb1); and the lowest mode of the waves that double the cell, at q = (0, 0, 3/2), is 29 cm⁻¹, moving the atoms mostly perpendicular to c, with 49% of its kinetic energy on Zr and 40% on F (11% on F4). Under 40 cm⁻¹ the fit can be off by tens of cm⁻¹, and can hide a weak instability. A mode can be low because its atoms are heavy, so these shares needn't show which atom is held most loosely.", "A separate calculation of its harmonic spectrum, by frozen waves, found no imaginary mode at its own wavevectors."]}, "run_times": {"this_property": ["Drawing of randomly displaced supercells: 3 s on 4 vCPUs (AMD EPYC).", "r²SCAN single point, 44 runs: from 10 s (108 atoms, 2 k-points) to 59 s (180 atoms, 6 k-points) on 16 vCPUs (AMD EPYC), summing to 15 min.", "r²SCAN DFPT permittivity and Born charges with their ground state (36 atoms, 25 k-points, further k-points of its own for the field's response): 25 s on 16 vCPUs (AMD EPYC).", "phono3py and FourPhonon, phonon Boltzmann transport with three-phonon scattering and randomly sampled four-phonon processes, after a fit of force constants to given forces (36 atoms, 225 three-phonon q-points): 9.2 min on 16 vCPUs (AMD EPYC).", "Together these used 6.6 vCPU-hours."]}}